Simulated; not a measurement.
{"formula": "La3Rh2Cu2Si4", "space_group": "Immm", "property": "plasma frequency and Fermi velocity", "method": {"name": "r²SCAN", "program": "The DFT code and BoltzTraP2 26.3.1", "known_error": "In our tests on 28 metals, its plasma frequencies missed the measured ones by 13% in the median and were mostly too high, most of all in the magnets Fe and FeSn, at 1.7 and 2.6 times the measured."}, "notes": ["BoltzTraP2 interpolated the bands from 1149 irreducible k-points. The sums over the Fermi surface are at 300 K, without spin–orbit coupling. The plasma frequency is Drude's, unscreened. All electrons are taken to have one mean free path λ, which isn't calculated. Correlations that make electrons heavier are left out."], "structure": {"cell": {"a": 4.167, "b": 4.242, "c": 24.383}, "sites": [["La", "2a", 0, 0, 0], ["La", "4j", 0.5, 0, 0.1497], ["Rh", "4j", 0.5, 0, 0.4018], ["Cu", "4i", 0, 0, 0.249], ["Si", "4i", 0, 0, 0.4507], ["Si", "4j", 0.5, 0, 0.3015]], "relaxed_in": "r²SCAN", "starting_structure": "a calculated one from the Open Quantum Materials Database"}, "values": {"plasma_frequency_eV": 3.71, "rms_fermi_velocity_1e5_m_per_s": 4.12, "resistivity_times_mean_free_path_1e-16_ohm_m2": 15.8, "lowest_plasma_frequency_eV": 3.3, "highest_plasma_frequency_eV": 4.2, "resistivity_times_mean_free_path_along_best_axis_1e-16_ohm_m2": 13.1, "resistivity_times_mean_free_path_along_worst_axis_1e-16_ohm_m2": 18.4}, "ground_state": {"method": "r²SCAN", "program": "dft", "energy_above_hull_meV_per_atom": 76, "magnetic_order": "none"}, "notes_on_the_results": {"notes": ["The plasma frequency is 4.20 eV along a, 3.59 along c and 3.30 along b, with a root mean square of 3.71. On their own k-mesh, these sums have 0.61 states per eV and atom at the Fermi level.", "The resistivity times λ is 13.1 × 10⁻¹⁶ Ω m² along a, 17.0 along b and 18.4 along c, with a harmonic mean of 15.8."]}, "run_times": {"this_property": ["r²SCAN single point with band energies, 7 runs (11 atoms, 200 k-points): from 10 s (bands at 320 k-points) to 61 s (bands at 1,149 k-points) on 16 vCPUs, summing to 2.8 min.", "BoltzTraP2, band interpolation and Boltzmann transport, 4 runs (11 atoms, 8 bands): from 3 s (82 irreducible k-points) to 8 s (1,149 irreducible k-points) on 4 vCPUs (AMD EPYC), summing to 18 s.", "Together these used 46 vCPU-minutes."]}}